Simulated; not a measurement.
{"material": "amorphous Si₆₁Al₃₀Ge₉ oxide", "nominal_atomic_percent": {"Al": 10.53, "Ge": 3.16, "O": 64.91, "Si": 21.4}, "how_its_cells_were_made": "The learned potential PET-MAD-S 1.6 cooled 6 melts of about 99 atoms (starting temperature 3900 to 4300 K) at 85 to 95 K/ps, with its pressure corrected to DFT's, to 45% of their starting temperature, and then to 300 K in a few ps. VASP, in r²SCAN+rVV10 without spin, then relaxed each glass's atoms and volume at 0 K. Springs kept the hot anions from pairing. So fast a quench leaves more disorder than a real glass has, and the composition may really crystallise or unmix.", "cell": "Number 5 of 6. One cell's values scatter about the glass's.", "atoms_in_the_cell": {"Al": 10, "Ge": 3, "O": 65, "Si": 22}, "structure": {"method": "A learned potential's quench, last relaxed in r²SCAN+rVV10 by our DFT code.", "cubic_cell_side_angstrom": 11.503, "positions_angstrom": {"Al": [[2.14, 3.83, 0.64], [9.58, 3.74, 2.84], [11.24, 7.34, 1.2], [6.83, 8.26, 4.6], [5.07, 2.71, 10.8], [5.37, 8.18, 6.83], [2.86, 1.42, 0.89], [1.08, 9.26, 4.79], [10.79, 10.45, 2.0], [5.26, 10.43, 8.39]], "Ge": [[0.44, 6.32, 5.49], [0.96, 5.84, 9.94], [7.65, 5.68, 9.6]], "O": [[4.61, 8.65, 2.56], [2.21, 8.41, 8.08], [7.0, 8.47, 6.28], [6.41, 0.15, 8.21], [9.58, 7.26, 1.47], [11.43, 9.18, 0.86], [7.3, 7.28, 10.28], [4.5, 10.48, 10.1], [2.59, 0.15, 11.33], [4.84, 2.96, 9.11], [4.19, 9.82, 7.1], [3.48, 2.83, 0.04], [0.16, 1.67, 3.32], [11.12, 9.66, 9.63], [2.05, 9.27, 10.68], [8.63, 9.2, 9.05], [2.62, 8.86, 4.2], [4.16, 1.9, 5.01], [9.47, 5.38, 3.2], [4.28, 6.95, 7.38], [5.05, 7.92, 4.92], [7.37, 0.78, 2.99], [5.42, 3.68, 6.55], [2.48, 6.14, 9.19], [6.74, 9.86, 3.53], [1.08, 4.75, 11.2], [8.71, 10.9, 4.97], [7.87, 3.28, 1.87], [7.86, 7.44, 3.56], [6.58, 1.39, 5.94], [2.46, 10.93, 8.65], [1.31, 2.26, 0.98], [0.27, 7.32, 10.87], [5.38, 10.71, 1.29], [2.08, 0.55, 4.63], [1.8, 6.28, 6.61], [6.88, 9.97, 10.77], [5.89, 3.91, 0.23], [7.25, 2.68, 8.13], [11.23, 5.33, 8.88], [8.23, 4.69, 10.93], [10.6, 7.71, 8.02], [5.73, 1.08, 11.08], [10.18, 10.12, 7.12], [3.43, 1.31, 2.47], [1.49, 10.11, 6.26], [6.25, 3.04, 3.98], [11.01, 0.42, 1.16], [0.98, 5.27, 4.21], [8.82, 0.82, 7.19], [3.31, 6.45, 3.5], [4.48, 11.01, 3.87], [6.27, 5.1, 8.73], [8.93, 2.62, 4.0], [8.75, 5.84, 8.28], [10.53, 3.16, 1.56], [11.0, 0.57, 5.61], [2.42, 4.49, 2.16], [0.04, 7.9, 4.93], [10.57, 5.67, 6.34], [6.0, 8.84, 8.6], [1.07, 6.81, 2.09], [9.14, 10.31, 2.46], [7.35, 5.78, 1.63], [0.25, 10.49, 3.62]], "Si": [[10.26, 6.13, 7.85], [7.53, 2.38, 3.27], [1.93, 5.76, 2.97], [2.53, 9.84, 7.41], [7.28, 1.23, 7.4], [7.22, 8.78, 9.68], [0.48, 8.97, 10.8], [7.28, 4.42, 0.76], [3.83, 7.92, 3.82], [5.58, 2.55, 5.39], [10.1, 9.18, 8.42], [5.72, 11.01, 11.25], [2.74, 6.9, 7.76], [0.5, 0.51, 4.35], [5.24, 10.11, 2.77], [8.08, 10.9, 3.48], [11.43, 1.86, 1.71], [8.56, 6.5, 2.48], [2.83, 10.61, 10.2], [9.67, 11.36, 6.21], [3.53, 0.84, 3.97], [5.9, 3.63, 8.13]]}}, "density": {"method": "The volume that VASP's r²SCAN+rVV10 gave after the learned potential's quench.", "known_error": "It was 4% from the measured density (root mean square) in 45 oxide glasses and dense films.", "g_per_cm3": 2.34}, "thermal_conductivity": {"method": "Calculated by the harmonic theory of Allen and Feldman, in r²SCAN+rVV10 without spin, by our plane-wave PAW DFT code. That relaxed the cell's atoms again at its volume, to 0.003 eV/Å, and found its force constants by perturbation theory, at 500 eV and Γ. They were interpolated to 4×4×4 wavevectors, with the long-ranged forces of the Born charges. A mode's diffusivity sums its couplings to the others by the heat flux, and we gave that sum's delta function a Gaussian's standard deviation of 1.5 meV, which is four spacings of the lower half of the modes. The modes have Bose–Einstein statistics, and the structure is frozen at every temperature. Anharmonicity, the long free paths of sound waves, any electrons' heat and a film's interfaces are left out.", "known_error": "It usually reads low, and it failed its check on films. For about 55 bulk oxide glasses at room temperature, it gave a median 0.8 of the measured value, and 0.65 to 1.1 for eight in ten. About a quarter of those were measured as diffusivities, which we multiplied by our own heat capacities. For 19 oxide and nitride films the median was 0.8 too, but that range was 0.5 to 1.6, and it predicted the changes between one laboratory's films no better than assuming none. In–Zn and In–Ga–Zn oxides read 0.45 to 0.75, and no oxide of Hf or Zr could be checked. Other temperatures are nearly unchecked, and the cold values can be much lower still, as Si₃N₄'s was at 100 K.", "at_300_k_w_per_m_k": 0.774, "along_x_y_and_z_at_300_k_w_per_m_k": [0.832, 0.643, 0.846], "by_temperature_w_per_m_k": {"100 K": 0.399, "150 K": 0.545, "200 K": 0.646, "250 K": 0.719, "300 K": 0.774, "400 K": 0.849, "500 K": 0.897, "600 K": 0.927}}, "dielectric_response": {"method": "Perturbation theory in r²SCAN+rVV10 by our DFT code, on a shifted 2×2×2 mesh, with the ions' part from the harmonic modes at Γ. One soft mode can dominate that part in a cell.", "known_error": "These weren't themselves checked against measurements. In 356 oxide cells both constants were a median 2% above those of a method in VASP, whose static constant erred by about 25% against measured oxides. That one was 1.6 to 1.8 times too high for five of nine films with much La or Zr, and only 0.4 to 0.6 of the four highest measured constants, those of Nb₂O₅, SrTa₂O₆, LaLuO₃ and a bismuth borate.", "electronic_dielectric_constant": 2.19, "static_dielectric_constant": 4.26, "mean_born_charges_e": {"Al": 2.61, "Ge": 3.13, "O": -1.61, "Si": 3.15}}, "run_times": ["r²SCAN+rVV10 relaxation, perturbation theory with a field and Allen–Feldman sums in our DFT code (100 atoms): 537 s on 16 vCPUs (AMD EPYC)."]}